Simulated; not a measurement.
{"formula": "LaTaRu2", "space_group": "P4/mmm", "property": "Mössbauer parameters", "of": {"nucleus": "99Ru"}, "method": {"name": "r²SCAN", "program": "dft", "known_error": "In our tests its isomer shifts missed 11 measured ones by 0.06 mm/s on average, of a range of 1.9."}, "notes": ["The parameters are for atoms at rest. Velocities are for the γ ray of 89.4 keV. The coupling is eQVzz, for the excited level's tabulated quadrupole moment Q of +231 mb (Stone, IAEA, INDC(NDS)-0833, 2021).", "The isomer shift is against Ru metal, from the density at the nucleus by a straight line that is fitted to the measured shifts of 11 sites. Four of those are complex ions, which we calculated in salts of our own choice. We haven't compared this nucleus's calculated couplings with measured ones.", "Spin–orbit coupling is left out, which can move the gradients at and beside Ta. In our tests it moved some heavy elements' by next to nothing, and Bi's in Bi₂Se₃ by over half."], "structure": {"cell": {"a": 3.184, "c": 7.375}, "sites": [["La", "1a", 0, 0, 0], ["Ta", "1b", 0, 0, 0.5], ["Ru", "2h", 0.5, 0.5, 0.3001]], "relaxed_in": "r²SCAN", "starting_structure": "a calculated one from the Alexandria database"}, "values": {"sites": {"Ru": {"isomer_shift_mm_per_s": -0.02, "quadrupole_coupling_mm_per_s": 0.28, "Vzz_1e21_V_per_m2": 3.64, "asymmetry": 0, "Vzz_axis": "along c (towards a neighbouring Ru)"}}}, "ground_state": {"method": "r²SCAN", "program": "dft", "energy_above_hull_meV_per_atom": 98, "magnetic_order": "none"}, "notes_on_the_results": {"notes": ["By Löwdin's projections, Ru's d orbitals hold 7.39 electrons, and dxy + dx²−y² − (dxz + dyz)/2 − dz² is −0.06, with z along the axis of Vzz. These counts move charge from anions to cations, so they compare only between sites with like neighbours, and to about 0.03 electron. A positive imbalance makes Vzz more positive, but uneven p orbitals, which aren't counted, often outweigh it."]}, "run_times": {"this_property": ["r²SCAN single point with electric field gradients (4 atoms, 13,520 k-points): 28 s on 16 vCPUs (Intel Xeon).", "r²SCAN single point with electric field gradients (4 atoms, 5,184 k-points): 51 s on 4 vCPUs (Intel Xeon).", "r²SCAN single point (4 atoms, 2,700 k-points): 41 s on 4 vCPUs (Intel Xeon).", "Together these used 14 vCPU-minutes."]}}